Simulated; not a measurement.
{"formula": "In4GaS6", "space_group": "Cc", "property": "band gap", "method": {"name": "HSE06, without phonons or spin–orbit coupling, but for the values that name the coupling", "program": "dft", "known_error": "In our tests HSE06 closed several narrow gaps, of up to 0.3 eV, and an optical one of 0.75 eV. A zero can also be false where the real crystal has a lower symmetry."}, "notes": ["The calculation keeps the crystal's symmetry, so it could miss a gap that needs orbitals or charges to order, or atoms to pair."], "values": {"band_gap_eV": 0.0, "band_gap_with_spin_orbit_eV": 0.0}, "structure": {"cell": {"a": 12.628, "b": 7.362, "c": 12.495, "beta": 106.43}, "sites": [["In", "4a", 0, 0.0175, 0], ["In", "4a", 0.0157, 0.3882, 0.7347], ["In", "4a", 0.1642, 0.3273, 0.3596], ["In", "4a", 0.3182, 0.4277, 0.6923], ["Ga", "4a", 0.2657, 0.2025, 0.9521], ["S", "4a", 0.1864, 0.4251, 0.0302], ["S", "4a", 0.192, 0.0579, 0.5002], ["S", "4a", 0.2119, 0.1959, 0.7627], ["S", "4a", 0.375, 0.3174, 0.333], ["S", "4a", 0.4517, 0.1898, 0.0125], ["S", "4a", 0.4849, 0.3045, 0.6591]], "relaxed_in": "r²SCAN+rVV10", "starting_structure": "a calculated one from the Alexandria database"}, "ground_state": {"method": "r²SCAN+rVV10", "program": "dft", "energy_above_hull_meV_per_atom": 108, "band_gap_eV": 0.0, "magnetic_order": "none"}, "notes_on_the_results": {"notes": ["When HSE06 is made self-consistent with spin–orbit coupling, there is still no gap.", "The remaining notes are on the crystal's structure and ground state.", "The ground state's Fermi level lies about 0.7 eV above a gap of about 0.5 eV, with 2 electrons between them for every 22 atoms, and about 0.6 eV below a gap of about 0.6 eV, with 2 holes between them for every 22 atoms."]}, "run_times": {"this_property": ["HSE06 single point with band energies (22 atoms, 30 k-points, bands at 5 k-points): 56 s on 32 vCPUs (AMD EPYC).", "r²SCAN+SOC single point with band energies (22 atoms, 64 k-points, with a search for the band edges over many further k-points): 67 s on 16 vCPUs (AMD EPYC).", "HSE06+SOC single point with band energies (22 atoms, 30 k-points, bands at 4 k-points): 23 min on 8 vCPUs (AMD EPYC).", "r²SCAN single point (22 atoms, 18 k-points): 18 s on 4 vCPUs (AMD EPYC).", "r²SCAN single point (22 atoms, 192 k-points): 31 s on 16 vCPUs (AMD EPYC).", "r²SCAN single point with band energies (22 atoms, 96 k-points, bands at 149 k-points): 56 s on 16 vCPUs (AMD EPYC).", "Together these used 4.2 vCPU-hours."]}}